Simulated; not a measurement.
{"series": "Responses to fields and strains: Wurtzites with 8 Mg on cation sites, in a cell of 48 formula units, stress-free", "what_changes": "the host", "about": "These values are gathered from the members' own records, and the series may have further members that aren't given here. A pair of members is compared in the methods that have both. The methods disagree on it if two put it in opposite orders, each by more than any stated margin, and it's otherwise too close to tell if one is within that margin. Signs are counted likewise. A percentage is null where the mean size is within the margin. Agreement between methods doesn't show that they're right.", "quantities": [{"quantity": "the wurtzite phase's static permittivity along c", "methods_and_checks": [{"for": ["ZnO"], "about": "DFT, for one domain at 0 K, from structures that the learned potential PET-MAD proposed. Each functional has its own relaxations. Against measurements, the static permittivity of stress-free cells in r²SCAN+rVV10 had errors of +12 to +18% (2 values) in ZnO and its alloys."}, {"for": ["BeO", "ZnS"], "about": "DFT, for one domain at 0 K, from structures that the learned potential PET-MAD proposed. Each functional has its own relaxations. This quantity wasn't checked against measurements in BeO or ZnS."}], "members": [{"member": "ZnO", "r²SCAN+rVV10": 8.8, "r²SCAN": 8.92, "PBEsol": 9.79, "LDA": 9.17, "HSE06": 8.53}, {"member": "BeO", "r²SCAN+rVV10": 8.45, "r²SCAN": 8.54, "PBEsol": 8.71, "LDA": 8.27, "HSE06": 8.52}, {"member": "ZnS", "r²SCAN+rVV10": 8.32, "r²SCAN": 8.42, "PBEsol": 8.88, "LDA": 8.68, "HSE06": 8.32}], "agreement": {"margin": 0.05, "all methods": {"on_each_member's_sign": {"agree": 3, "disagree": 0}, "on_each_pair's_order": {"agree": 1, "disagree": 1, "too_close_to_tell": 1}}, "r²SCAN against r²SCAN+rVV10": {"on_each_member's_sign": {"agree": 3, "disagree": 0}, "on_each_pair's_order": {"agree": 3, "disagree": 0}, "mean_difference": 0.103, "mean_absolute_difference_as_percent_of_the_mean_size": 1.2, "mean_absolute_difference_in_changes_between_members_as_percent_of_their_mean_size": 6.2}, "PBEsol against r²SCAN+rVV10": {"on_each_member's_sign": {"agree": 3, "disagree": 0}, "on_each_pair's_order": {"agree": 2, "disagree": 1}, "mean_difference": 0.603, "mean_absolute_difference_as_percent_of_the_mean_size": 7.1, "mean_absolute_difference_in_changes_between_members_as_percent_of_their_mean_size": 152.1}, "LDA against r²SCAN+rVV10": {"on_each_member's_sign": {"agree": 3, "disagree": 0}, "on_each_pair's_order": {"agree": 2, "disagree": 1}, "mean_difference": 0.183, "mean_absolute_difference_as_percent_of_the_mean_size": 3.6, "mean_absolute_difference_in_changes_between_members_as_percent_of_their_mean_size": 114.6}, "HSE06 against r²SCAN+rVV10": {"on_each_member's_sign": {"agree": 3, "disagree": 0}, "on_each_pair's_order": {"agree": 2, "disagree": 0, "too_close_to_tell": 1}, "mean_difference": -0.0667, "mean_absolute_difference_as_percent_of_the_mean_size": 1.3, "mean_absolute_difference_in_changes_between_members_as_percent_of_their_mean_size": 70.8}}}, {"quantity": "the wurtzite phase's e33, in C/m²", "methods_and_checks": [{"for": ["ZnO"], "about": "DFT, for one domain at 0 K, from structures that the learned potential PET-MAD proposed. Each functional has its own relaxations. Against measurements, the constants e of stress-free cells in r²SCAN+rVV10 had errors of +9 to +43% (3 values) in ZnO and its alloys."}, {"for": ["BeO", "ZnS"], "about": "DFT, for one domain at 0 K, from structures that the learned potential PET-MAD proposed. Each functional has its own relaxations. This quantity wasn't checked against measurements in BeO or ZnS."}], "members": [{"member": "ZnO", "r²SCAN+rVV10": 1.38, "r²SCAN": 1.32, "PBEsol": 1.3, "LDA": 1.37, "HSE06": 1.23}, {"member": "BeO", "r²SCAN+rVV10": 1.02, "r²SCAN": 0.96, "PBEsol": 1.04, "LDA": 1.15, "HSE06": 0.94}, {"member": "ZnS", "r²SCAN+rVV10": 0.29, "r²SCAN": 0.25, "PBEsol": 0.27, "LDA": 0.29, "HSE06": 0.24}], "agreement": {"margin": 0.015, "all methods": {"on_each_member's_sign": {"agree": 3, "disagree": 0}, "on_each_pair's_order": {"agree": 3, "disagree": 0}}, "r²SCAN against r²SCAN+rVV10": {"on_each_member's_sign": {"agree": 3, "disagree": 0}, "on_each_pair's_order": {"agree": 3, "disagree": 0}, "mean_difference": -0.0533, "mean_absolute_difference_as_percent_of_the_mean_size": 5.9, "mean_absolute_difference_in_changes_between_members_as_percent_of_their_mean_size": 1.8}, "PBEsol against r²SCAN+rVV10": {"on_each_member's_sign": {"agree": 3, "disagree": 0}, "on_each_pair's_order": {"agree": 3, "disagree": 0}, "mean_difference": -0.0267, "mean_absolute_difference_as_percent_of_the_mean_size": 4.5, "mean_absolute_difference_in_changes_between_members_as_percent_of_their_mean_size": 9.2}, "LDA against r²SCAN+rVV10": {"on_each_member's_sign": {"agree": 3, "disagree": 0}, "on_each_pair's_order": {"agree": 3, "disagree": 0}, "mean_difference": 0.04, "mean_absolute_difference_as_percent_of_the_mean_size": 5.2, "mean_absolute_difference_in_changes_between_members_as_percent_of_their_mean_size": 12.8}, "HSE06 against r²SCAN+rVV10": {"on_each_member's_sign": {"agree": 3, "disagree": 0}, "on_each_pair's_order": {"agree": 3, "disagree": 0}, "mean_difference": -0.0933, "mean_absolute_difference_as_percent_of_the_mean_size": 10.4, "mean_absolute_difference_in_changes_between_members_as_percent_of_their_mean_size": 9.2}}}, {"quantity": "the wurtzite phase's d33 with its plane clamped, in pm/V", "methods_and_checks": [{"for": ["ZnO"], "about": "DFT, for one domain at 0 K, from structures that the learned potential PET-MAD proposed. Each functional has its own relaxations. Against measurements, the constants d of stress-free cells in r²SCAN+rVV10 had errors of +71 to +122% (2 values) in ZnO and its alloys."}, {"for": ["BeO", "ZnS"], "about": "DFT, for one domain at 0 K, from structures that the learned potential PET-MAD proposed. Each functional has its own relaxations. This quantity wasn't checked against measurements in BeO or ZnS."}], "members": [{"member": "ZnO", "r²SCAN+rVV10": 6.54, "r²SCAN": 6.28, "PBEsol": 6.38, "LDA": 6.13, "HSE06": 5.89}, {"member": "BeO", "r²SCAN+rVV10": 2.82, "r²SCAN": 2.68, "PBEsol": 3.05, "LDA": 3.17, "HSE06": 2.6}, {"member": "ZnS", "r²SCAN+rVV10": 2.1, "r²SCAN": 1.81, "PBEsol": 2.0, "LDA": 2.01, "HSE06": 1.84}], "agreement": {"margin": 0.05, "all methods": {"on_each_member's_sign": {"agree": 3, "disagree": 0}, "on_each_pair's_order": {"agree": 3, "disagree": 0}}, "r²SCAN against r²SCAN+rVV10": {"on_each_member's_sign": {"agree": 3, "disagree": 0}, "on_each_pair's_order": {"agree": 3, "disagree": 0}, "mean_difference": -0.23, "mean_absolute_difference_as_percent_of_the_mean_size": 6.0, "mean_absolute_difference_in_changes_between_members_as_percent_of_their_mean_size": 3.4}, "PBEsol against r²SCAN+rVV10": {"on_each_member's_sign": {"agree": 3, "disagree": 0}, "on_each_pair's_order": {"agree": 3, "disagree": 0}, "mean_difference": -0.01, "mean_absolute_difference_as_percent_of_the_mean_size": 4.3, "mean_absolute_difference_in_changes_between_members_as_percent_of_their_mean_size": 8.8}, "LDA against r²SCAN+rVV10": {"on_each_member's_sign": {"agree": 3, "disagree": 0}, "on_each_pair's_order": {"agree": 3, "disagree": 0}, "mean_difference": -0.05, "mean_absolute_difference_as_percent_of_the_mean_size": 7.4, "mean_absolute_difference_in_changes_between_members_as_percent_of_their_mean_size": 17.1}, "HSE06 against r²SCAN+rVV10": {"on_each_member's_sign": {"agree": 3, "disagree": 0}, "on_each_pair's_order": {"agree": 3, "disagree": 0}, "mean_difference": -0.377, "mean_absolute_difference_as_percent_of_the_mean_size": 9.9, "mean_absolute_difference_in_changes_between_members_as_percent_of_their_mean_size": 9.7}}}, {"quantity": "the wurtzite phase's thickness coupling kt², in %", "methods_and_checks": [{"for": ["ZnO"], "about": "DFT, for one domain at 0 K, from structures that the learned potential PET-MAD proposed. Each functional has its own relaxations. This quantity wasn't checked against measurements in ZnO."}, {"for": ["BeO", "ZnS"], "about": "DFT, for one domain at 0 K, from structures that the learned potential PET-MAD proposed. Each functional has its own relaxations. This quantity wasn't checked against measurements in BeO or ZnS."}], "members": [{"member": "ZnO", "r²SCAN+rVV10": 10.4, "r²SCAN": 9.5, "PBEsol": 8.7, "LDA": 9.4, "HSE06": 8.8}, {"member": "BeO", "r²SCAN+rVV10": 3.7, "r²SCAN": 3.3, "PBEsol": 4.0, "LDA": 4.7, "HSE06": 3.1}, {"member": "ZnS", "r²SCAN+rVV10": 0.8, "r²SCAN": 0.6, "PBEsol": 0.7, "LDA": 0.8, "HSE06": 0.6}], "agreement": {"margin": 0.15, "all methods": {"on_each_member's_sign": {"agree": 3, "disagree": 0}, "on_each_pair's_order": {"agree": 3, "disagree": 0}}, "r²SCAN against r²SCAN+rVV10": {"on_each_member's_sign": {"agree": 3, "disagree": 0}, "on_each_pair's_order": {"agree": 3, "disagree": 0}, "mean_difference": -0.5, "mean_absolute_difference_as_percent_of_the_mean_size": 10.1, "mean_absolute_difference_in_changes_between_members_as_percent_of_their_mean_size": 7.3}, "PBEsol against r²SCAN+rVV10": {"on_each_member's_sign": {"agree": 3, "disagree": 0}, "on_each_pair's_order": {"agree": 3, "disagree": 0}, "mean_difference": -0.5, "mean_absolute_difference_as_percent_of_the_mean_size": 14.1, "mean_absolute_difference_in_changes_between_members_as_percent_of_their_mean_size": 20.8}, "LDA against r²SCAN+rVV10": {"on_each_member's_sign": {"agree": 3, "disagree": 0}, "on_each_pair's_order": {"agree": 3, "disagree": 0}, "mean_difference": 0.0, "mean_absolute_difference_as_percent_of_the_mean_size": 13.4, "mean_absolute_difference_in_changes_between_members_as_percent_of_their_mean_size": 20.8}, "HSE06 against r²SCAN+rVV10": {"on_each_member's_sign": {"agree": 3, "disagree": 0}, "on_each_pair's_order": {"agree": 3, "disagree": 0}, "mean_difference": -0.8, "mean_absolute_difference_as_percent_of_the_mean_size": 16.1, "mean_absolute_difference_in_changes_between_members_as_percent_of_their_mean_size": 14.6}}}, {"quantity": "the wurtzite phase's C33, in GPa", "methods_and_checks": [{"for": ["ZnO"], "about": "DFT, for one domain at 0 K, from structures that the learned potential PET-MAD proposed. Each functional has its own relaxations. Against measurements, the stiffness of stress-free cells in r²SCAN+rVV10 had errors of −19 to +14% (5 values) in ZnO and its alloys."}, {"for": ["BeO", "ZnS"], "about": "DFT, for one domain at 0 K, from structures that the learned potential PET-MAD proposed. Each functional has its own relaxations. This quantity wasn't checked against measurements in BeO or ZnS."}], "members": [{"member": "ZnO", "r²SCAN+rVV10": 211.0, "r²SCAN": 210.0, "PBEsol": 204.0, "LDA": 223.0, "HSE06": 209.0}, {"member": "BeO", "r²SCAN+rVV10": 361.0, "r²SCAN": 358.0, "PBEsol": 341.0, "LDA": 362.0, "HSE06": 361.0}, {"member": "ZnS", "r²SCAN+rVV10": 141.0, "r²SCAN": 138.0, "PBEsol": 134.0, "LDA": 146.0, "HSE06": 131.0}], "agreement": {"margin": 1.5, "all methods": {"on_each_member's_sign": {"agree": 3, "disagree": 0}, "on_each_pair's_order": {"agree": 3, "disagree": 0}}, "r²SCAN against r²SCAN+rVV10": {"on_each_member's_sign": {"agree": 3, "disagree": 0}, "on_each_pair's_order": {"agree": 3, "disagree": 0}, "mean_difference": -2.33, "mean_absolute_difference_as_percent_of_the_mean_size": 1.0, "mean_absolute_difference_in_changes_between_members_as_percent_of_their_mean_size": 0.9}, "PBEsol against r²SCAN+rVV10": {"on_each_member's_sign": {"agree": 3, "disagree": 0}, "on_each_pair's_order": {"agree": 3, "disagree": 0}, "mean_difference": -11.3, "mean_absolute_difference_as_percent_of_the_mean_size": 4.8, "mean_absolute_difference_in_changes_between_members_as_percent_of_their_mean_size": 5.9}, "LDA against r²SCAN+rVV10": {"on_each_member's_sign": {"agree": 3, "disagree": 0}, "on_each_pair's_order": {"agree": 3, "disagree": 0}, "mean_difference": 6.0, "mean_absolute_difference_as_percent_of_the_mean_size": 2.5, "mean_absolute_difference_in_changes_between_members_as_percent_of_their_mean_size": 5.0}, "HSE06 against r²SCAN+rVV10": {"on_each_member's_sign": {"agree": 3, "disagree": 0}, "on_each_pair's_order": {"agree": 3, "disagree": 0}, "mean_difference": -4.0, "mean_absolute_difference_as_percent_of_the_mean_size": 1.7, "mean_absolute_difference_in_changes_between_members_as_percent_of_their_mean_size": 4.5}}}]}